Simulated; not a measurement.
{"film": "amorphous In–Zn oxide (In:Zn = 1:5)", "defect": "an oxygen vacancy", "method": "Plane-wave PAW DFT in VASP 6.6.1, with the potentials In_d, Ga_d_GW, Zn, O and H, at 450 eV, in a periodic amorphous cell of about 72 metal atoms, made self-consistent at the one k-point (¼, ¼, ¼). Each run begins with a rough one in PBEsol, which in a charged cell gives a BRMIX warning, as it starts from neutral atoms. Every run is a single point at a structure that r²SCAN relaxed in our DFT code, in a cell that a learned potential had quenched. A defect's structure is a minimum from a search about one site. It needn't be the lowest there, nor its charge the stable one. The cell has one defect for about 100 O, and a uniform background cancels any charge. Its O are matched to the perfect film's by the least movement, which also names any vacant site, and a distance from the defect is from the nearest of that site and its H. The O K edge is the absorption of X-rays by one O's 1s electron, in the dipole approximation, as the mean of three polarisations. The cell is made self-consistent, without spin, with a whole 1s electron or half of one taken from that O and from the cell, in the meta-GGA r²SCAN or LAK. With that density held, the empty levels are found at four special k-points. A line's energy is its level, plus the cost in total energy of the whole hole in the same functional, plus one constant for each method, which puts crystalline ZnO's highest peak at 537.6 eV, the median of seven published spectra, which span 1.1 eV. Lines are Gaussians, 1 eV wide at half height, and there are no vibrations or excitations of a second electron. Everything is for 528 to 548 eV. The edge is where the cross-section first reaches 0.25 Mb, the mean energy is weighted by it, and a peak is a maximum that stands out by 3% of the highest. An initial-state shift is the depth of r²SCAN's 1s level with no hole, less the mean in the perfect cell. For that, the levels of the half of the atoms that lie furthest from the defect are aligned with the perfect cell's. The O is the hydroxyl's, or at a vacancy the one within 4 Å whose level the vacancy changes most, up or down. It's compared with the O at the same site of the perfect film. A film's spectrum would be the mean over all its O. In, Ga and Zn count as bonded to O within 2.65, 2.35 and 2.5 Å, and to H within 2.45, 2.2 and 2.25, and H to O within 1.3.", "film's_making": "The film is modelled by 6 cubic, periodic and stoichiometric cells of 150 atoms, with no surface and no hydrogen of their own. A learned potential cooled each from a melt, at 30 K/ps from 1,900 to 700 K, at no pressure. Most compositions were cooled more slowly, but those like this one then tend to crystallise. 2 more of this film's cells were dropped for beginning to crystallise. r²SCAN relaxed the cells to zero pressure, though a cube keeps a shear stress of about 1 GPa, and aged them: it put a vacancy (neutral, and +2) or a proton at each O, or a hydride beside each metal atom, relaxed, undid that and relaxed again, and kept any form that was over 0.04 eV lower with no O–O or metal–metal bond. A wider search can still find lower ones. A sputtered or ALD film isn't made so, and its structure may differ.", "known_errors": "At three sites in r²SCAN with a whole hole, a 3×3×3 mesh in place of the four k-points changed the cross-section by 1% on average, and moved the edge and peaks by at most 0.1 eV, though a faint peak can come or go. No larger cell was tried, and no second code has repeated a spectrum.", "lab_check": "Six measured peaks of crystalline β-Ga₂O₃, In₂O₃ and Mg(OH)₂ were compared with our nearest ones. On the scale that we had fixed beforehand, from the highest peaks of ZnO and MgO, r²SCAN's with a whole hole were 1.0 eV off on average, or 30% of the peaks' spacing, which misses our bar of 15%. That matched different peaks of MgO, so after seeing the spectra we set the scale here on ZnO alone. On it the miss is 0.5 eV (15%) with a whole hole in either functional, which is no fresh test. Half a hole does as well on the oxides, but gives no separate first peak in the hydroxide. The heights weren't checked, and we found no measured spectrum of a film like these or of a defect.", "series": "O K edges: oxygen vacancies in amorphous In–Zn oxide (In:Zn = 1:5)", "cell": {"name": "cell 2, site 101", "atoms_with_no_defect": "In12 Zn60 O78", "side_Å": 12.24, "film's_density_g/cm³": 5.92}, "charge": "0", "metals_about_the_vacant_site_in_the_perfect_film": "In3Zn2", "atoms_within_4_Å_of_the_defect_or_described_below,_by_their_numbers_in_this_cell,_xyz_in_Å": "the vacant site: 0.00 0.00 0.00; In 9: -0.08 -1.17 -0.98; Zn 41: 0.65 1.47 -1.47; Zn 51: 0.46 1.90 1.18; O 117: -1.52 1.87 0.83; In 11: -2.36 -0.01 1.08; O 89: 0.28 -2.49 0.72; In 1: 0.70 -1.12 2.28; O 113: -2.26 -1.46 -0.46; O 139: 1.83 2.28 -0.19; O 75: 0.92 0.86 2.82; O 119: 1.87 -1.83 -1.79; O 133: -1.44 -0.92 2.69; O 87: 2.68 -1.24 1.52; Zn 35: 2.37 -2.56 0.11; O 86: -0.85 -1.37 -3.10; O 121: 1.51 0.85 -3.10; Zn 24: -2.25 2.58 -1.04; O 109: -0.63 2.80 -2.16; Zn 28: -2.65 -0.70 -2.40; O 73: -3.22 1.00 -1.74", "about_this_form": ["In r²SCAN this form's highest filled level lies 0.3 to 0.7 eV under the conduction edge. "], "O": "atom 117", "is": "the most changed O within 4 Å", "neighbours_(and_how_many_O_each_metal_has)": "Zn at 2.01 Å (4 O), Zn at 2.02 Å (4 O), In at 2.07 Å (4 O), Zn at 2.13 Å (5 O)", "from_the_defect_Å": 2.55, "in_the_perfect_film": "Zn at 1.94 Å (4 O), Zn at 1.97 Å (5 O), Zn at 2.10 Å (5 O), In at 2.12 Å (6 O)", "moved_from_there_Å": 0.26, "initial-state_shift_in_r²SCAN_eV": 0.5, "of_which_the_change_from_the_perfect_film_eV": 0.78, "absorption_in_the_perfect_film": {"cross-section_in_Mb_at_every_0.5_eV_from_528_eV": {"r²SCAN, whole hole": "0.00 0.00 0.00 0.00 0.00 0.01 0.04 0.11 0.19 0.34 0.59 0.81 0.89 0.93 0.92 0.87 0.91 1.03 0.95 0.80 0.77 0.74 0.70 0.65 0.58 0.51 0.44 0.36 0.33 0.33 0.33 0.31 0.33 0.35 0.34 0.34 0.33 0.34 0.35 0.37 0.38", "r²SCAN, half a hole": "0.00 0.00 0.00 0.01 0.02 0.05 0.09 0.15 0.23 0.39 0.58 0.73 0.83 0.89 0.90 0.89 1.02 1.13 1.06 1.04 1.00 0.97 0.92 0.84 0.78 0.71 0.57 0.47 0.45 0.43 0.39 0.40 0.41 0.41 0.41 0.38 0.37 0.38 0.40 0.42 0.41", "LAK, whole hole": "0.00 0.00 0.00 0.00 0.00 0.02 0.05 0.12 0.20 0.36 0.60 0.79 0.88 0.93 0.91 0.85 0.90 1.00 0.91 0.76 0.73 0.69 0.66 0.62 0.56 0.48 0.42 0.35 0.32 0.32 0.31 0.30 0.32 0.34 0.33 0.33 0.33 0.33 0.35 0.36 0.37"}, "peaks_in_eV_(and_Mb)": {"r²SCAN, whole hole": "534.6 (0.93), 536.6 (1.03)", "r²SCAN, half a hole": "536.5 (1.13)", "LAK, whole hole": "534.6 (0.93), 536.5 (1.00)"}, "edge_eV": {"r²SCAN, whole hole": 532.24, "r²SCAN, half a hole": 532.07, "LAK, whole hole": 532.2}, "mean_energy_eV": {"r²SCAN, whole hole": 538.51, "r²SCAN, half a hole": 538.73, "LAK, whole hole": 538.47}}, "absorption_with_the_defect": {"cross-section_in_Mb_at_every_0.5_eV_from_528_eV": {"r²SCAN, whole hole": "0.00 0.00 0.00 0.00 0.00 0.03 0.15 0.34 0.43 0.48 0.58 0.74 0.83 0.92 1.05 1.01 0.91 0.93 0.95 0.78 0.59 0.52 0.53 0.55 0.53 0.46 0.39 0.34 0.29 0.27 0.27 0.27 0.27 0.28 0.31 0.33 0.34 0.36 0.37 0.37 0.37", "r²SCAN, half a hole": "0.00 0.00 0.00 0.00 0.02 0.09 0.25 0.42 0.49 0.52 0.63 0.70 0.80 0.99 1.09 1.08 1.11 1.19 1.13 0.91 0.78 0.75 0.76 0.74 0.66 0.59 0.51 0.41 0.36 0.34 0.33 0.31 0.32 0.34 0.36 0.37 0.39 0.40 0.40 0.39 0.41", "LAK, whole hole": "0.00 0.00 0.00 0.00 0.00 0.04 0.18 0.36 0.41 0.47 0.58 0.74 0.83 0.93 1.04 0.97 0.87 0.90 0.91 0.74 0.56 0.49 0.50 0.52 0.50 0.44 0.38 0.32 0.28 0.26 0.26 0.26 0.26 0.28 0.31 0.33 0.33 0.36 0.36 0.37 0.37"}, "peaks_in_eV_(and_Mb)": {"r²SCAN, whole hole": "535.1 (1.06), 536.8 (0.96), 539.6 (0.56)", "r²SCAN, half a hole": "536.6 (1.20)", "LAK, whole hole": "535.0 (1.04), 536.8 (0.93), 539.6 (0.52)"}, "edge_eV": {"r²SCAN, whole hole": 531.26, "r²SCAN, half a hole": 531.0, "LAK, whole hole": 531.17}, "mean_energy_eV": {"r²SCAN, whole hole": 538.14, "r²SCAN, half a hole": 538.2, "LAK, whole hole": 538.09}}, "change_from_the_perfect_film_eV": {"edge": {"r²SCAN, whole hole": -0.98, "r²SCAN, half a hole": -1.07, "LAK, whole hole": -1.03}, "mean energy": {"r²SCAN, whole hole": -0.36, "r²SCAN, half a hole": -0.53, "LAK, whole hole": -0.38}}, "run_times": ["r²SCAN ground state, with core levels and field gradients, in VASP, 2 runs (149 to 150 atoms): 415 to 463 s each on 16 vCPUs (Intel Xeon).", "r²SCAN single point with a core hole, and its absorption at that density, in VASP, 2 runs (149 to 150 atoms): 978 to 1,427 s each on 16 vCPUs (AMD EPYC).", "r²SCAN single point with half a core hole, and its absorption at that density, in VASP, 2 runs (149 to 150 atoms): 1,249 to 1,669 s each on 16 vCPUs (Intel Xeon).", "LAK single point with a core hole, and its absorption at that density, in VASP, 2 runs (149 to 150 atoms): 1,079 to 1,414 s each on 16 vCPUs (AMD EPYC, Intel Xeon).", "LAK ground state, with core levels and field gradients, in VASP, 2 runs (149 to 150 atoms): 361 to 418 s each on 16 vCPUs (AMD EPYC, Intel Xeon)."]}